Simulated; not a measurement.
{"title": "Selective deposition: the packing of a layer of SiMe₃(NMe₂) [(dimethylamino)trimethylsilane] on bare CoSi₂(111), ending in a Si–Co–Si trilayer", "series": [{"series": "Selective deposition: a layer of SiMe₃(NMe₂) [(dimethylamino)trimethylsilane] on each surface", "what_changes": "the surface"}, {"series": "Selective deposition: a layer of each inhibitor on bare CoSi₂(111), ending in a Si–Co–Si trilayer", "what_changes": "the inhibitor"}], "layer": "a layer of SiC₅H₁₄N and H from SiMe₃(NMe₂), held by C–Si bonds", "equation": "SiMe₃(NMe₂) → SiC₅H₁₄N* + H*", "notation": "A star marks what is bound to the surface. The bonds to the face that are named or listed are only those of each molecule's largest fragment.", "method": {"slab": "The slab was cut from the bulk crystal, with 3 Si–Co–Si trilayers. The lowest is held at the bulk's places. For this record DFT relaxed all but the 27 held atoms of the slab's 81 (Co₂₇Si₅₄), in a periodic cell of 11.26 by 11.26 Å at 120° (1.10 nm²) that is 27.5 Å high.", "dft": "Plane-wave PAW DFT, with a cutoff of 510 eV (around which the plane waves fade out), a 3×3 mesh of k-points shifted from Γ by 0.5 and 0.5 of a step, Gaussian smearing of 0.2 eV and a dipole correction. Each gas is one molecule in a box, at the same cutoff. Structures were converged on r²SCAN+rVV10's own forces, nearly always to 0.04 eV/Å, and to 0.1 unless a doubt says otherwise, by our optimiser, in which a learned potential only chooses the next point. Each energy is then a single point with a search for lower electronic states, magnetic ones included. The values in optB88-vdW, rev-vdW-DF2 and RPBE are such single points on r²SCAN+rVV10's structures, and not those methods' own minima or saddles. RPBE has no dispersion term, so can put a state that dispersion binds, as it does a large adsorbed molecule, far too high.", "form": "Its form is the product of a first reaction on the clean face: scission of one of its C–H bonds. Our rule on r²SCAN+rVV10's rates picked it as the likeliest to last, of the forms that were calculated.", "search": "Molecules were added one at a time, from 333 starts in all, which the potential PET-MAD (PET-MAD-S 1.6, learned from r²SCAN without spin), with D3(BJ) added, relaxed and ranked. In that search each took the lowest site that was left, and the earlier ones kept theirs, though DFT may have preferred other sites at each coverage. The best were also annealed from 450 K with a second learned potential. At each listed coverage DFT took a few steps from the best few of each search, and relaxed the lowest. A lower packing may exist."}, "known_errors": ["This method's transition states missed our check against measurements: r²SCAN+rVV10 put 18 of 19, mostly of small molecules on silicon and metals, lower against the gas than experiments do, and was off by 0.38 eV on average (76% of their mean size, or 3.7 decades in a rate at 250 °C), and rev-vdW-DF2 by 0.30 eV (59%). A second check judged r²SCAN+rVV10's mean errors by pass marks that we fixed beforehand. Its measurements are mostly of small molecules, and its desorptions mostly of weakly bound ones, near 200 K. The 55 free-energy barriers to desorption from metals were 22% off, mostly too high, which passes, but is no better than guessing one value for all (rev-vdW-DF2 was 30% off, mostly too low, and misses). Without Au and Ag r²SCAN+rVV10's error is 32%, which would miss. The 31 on bare oxides and graphite were 18% off, which passes (rev-vdW-DF2 was 29% off, and misses). The 20 prefactors of desorption were 1.5 decades off, mostly too high, which only just passes, but is no better than guessing one value for all. The 16 free-energy barriers to a first reaction on metals were 26% off, mostly too low, which misses (rev-vdW-DF2 was 26% off, mostly too low, and misses). The 14 free-energy barriers to a layer's decomposition on metals were 51% off, mostly too high, which misses, and is no better than guessing one value for all (rev-vdW-DF2 was 50% off, and misses). The worst was four times too high, in a perfect layer that left its fragments no free site, and 3 more layers gave no value. The 10 chances that a precursor reacts at a collision were 4.2 decades off, too high in 8, which misses, and is no better than guessing one value for all (rev-vdW-DF2 was 4.0 decades off, too high in 8, and misses). About half of those references are our estimates from the dose that saturates a face, whereas the calculation is for its best site. The 12 chances that H₂ or CH₄ reacts at a collision with a metal were 1.6 decades off, too high in 12, which passes (rev-vdW-DF2 was 1.0 decades off, too high in 10, and passes). The 43 full layers' densities were 27% off, which misses. On metals the outcome was right for 42 of 43 molecules that react on heating, and 18 of 27 that leave whole, which misses. Another 5 of its slowest cases hadn't ended. No rate was checked for a precursor of Mo, Ru or Hf, on a native oxide, or for any precursor on a layer.", "Of 30 random early layers that were searched again, twice as hard and from another seed, 28 (nine on conductors) were compared in r²SCAN+rVV10, as the other two had since been given another form. The full layer's count changed in 10 (36%), by one molecule in seven and by two in three, so its density is rough. At the same coverage the mean energy of adding moved by 0.05 eV on average (4% of its mean size), either way. The first molecule's moved by over 0.1 eV in five, and by 0.69 eV (32%) at most.", "Every molecule takes one form, that of the first on the clean face, and counts only if it lies about as close to the face as that. Later reactions, such as further bonds to the face or cross-links, are left out, as are the barriers to adding each molecule. The cell holds a whole number of molecules, so the density comes in steps of 0.91 per nm². A real layer has disorder and gaps that so small a cell can't show.", "Energies are electronic ones, extrapolated to no smearing, with no zero-point, thermal or entropy terms and no spin–orbit coupling. They hold for this slab and coverage, and the slab's size wasn't varied for this case.", "These are calculated steps on ideal slabs, and no forecast of whether or where a film grows, even where the methods agree. A rule that we built on such steps called 22 of 50 published cases of selective deposition rightly (44%), where always saying “no selectivity” gets 25."], "coverages": {"about": "An energy of adding is the equation's, for each molecule that was added since the row before, and is negative where that is favourable. Heights are those of each molecule's top atom above the clean face's four highest heavy atoms. The hidden share and the widest opening (a circle's diameter) are of the molecules' van der Waals spheres, seen from straight above. The spacing is the mean distance to the nearest molecule's foot. Charges are Bader's, for each molecule's largest fragment. All but the energies are r²SCAN+rVV10's.", "in_order": [{"molecules": 0, "per_nm2": 0.0, "dipole_e_Å": -0.06, "work_function_eV": 5.33}, {"molecules": 1, "per_nm2": 0.9, "energy_of_adding_eV": {"r²SCAN+rVV10": -1.15, "rev-vdW-DF2": -0.9, "optB88-vdW": -0.94, "RPBE": 0.2}, "bonds_to_the_face": {"C–Si": {"for_each_molecule": 1.0, "mean_Å": 2.02}}, "heights_Å": [6.4], "spacing_Å": 11.3, "hidden_share": 0.37, "widest_opening_Å": 5.4, "charge_e": -0.31, "dipole_e_Å": 0.56, "work_function_eV": 4.31}, {"molecules": 2, "per_nm2": 1.8, "bonds_to_the_face": {"C–Si": {"for_each_molecule": 1.0, "mean_Å": 2.0}}, "heights_Å": [6.2, 6.4], "spacing_Å": 4.5, "hidden_share": 0.68, "widest_opening_Å": 3.9, "charge_e": -0.45, "dipole_e_Å": 0.72, "work_function_eV": 4.03}, {"molecules": 3, "per_nm2": 2.7, "is": "the full layer", "bonds_to_the_face": {"C–Si": {"for_each_molecule": 1.0, "mean_Å": 1.98}}, "heights_Å": [6.3, 6.6, 6.7], "spacing_Å": 4.5, "hidden_share": 0.93, "widest_opening_Å": 1.3, "charge_e": -0.54, "dipole_e_Å": 0.81, "work_function_eV": 3.86}, {"molecules": 4, "per_nm2": 3.6, "is": "one more than the full layer", "bonds_to_the_face": {"C–Si": {"for_each_molecule": 1.0, "mean_Å": 2.0}}, "heights_Å": [6.1, 6.5, 6.8, 6.8], "spacing_Å": 4.0, "hidden_share": 1.0, "widest_opening_Å": 0.2, "charge_e": -0.55, "dipole_e_Å": 0.97, "work_function_eV": 3.59}]}, "full_layer": {"criterion": "By our own criterion the layer is full once further molecules would each gain over 0.6 eV less than the first, on average. That includes 0.1 eV, as its first molecule lies deeper than in the separate calculation on the clean face. The rest is the least limit that we use.", "molecules": 3, "per_nm2": 2.7, "count_by_each_method_among_the_listed_coverages": {"r²SCAN+rVV10": 3, "rev-vdW-DF2": 3, "optB88-vdW": 3, "RPBE": 1}}, "values": [{"quantity": "the energy of adding the first molecule", "eV": {"r²SCAN+rVV10": -1.15, "rev-vdW-DF2": -0.9, "optB88-vdW": -0.94, "RPBE": 0.2}, "agreement": "The slab's 3 methods with dispersion agree on the sign, and span 0.25 eV, or 22% of r²SCAN+rVV10's value. RPBE, without dispersion, has the opposite sign to r²SCAN+rVV10."}, {"quantity": "the mean energy of adding a molecule, up to the full layer", "eV": {"r²SCAN+rVV10": -0.9, "rev-vdW-DF2": -0.69, "optB88-vdW": -0.82, "RPBE": 0.8}, "agreement": "The slab's 3 methods with dispersion agree on the sign, and span 0.21 eV, or 23% of r²SCAN+rVV10's value. RPBE, without dispersion, has the opposite sign to r²SCAN+rVV10."}], "structure": {"about": "The full layer as r²SCAN+rVV10 relaxed it, in Å, without the hydrogens on carbon. The vacuum lies along +z.", "cell_in_the_plane": [[11.26, 0.0], [-5.63, 9.75]], "molecules": ["Si 2.35 7.94 17.39; C 3.35 9.49 17.09; C 0.56 8.30 17.00; C 2.59 7.51 19.21; C 4.27 6.19 16.67; N 2.91 6.61 16.40; C 2.09 5.57 15.81; H 1.32 2.99 14.45", "Si 2.89 2.17 18.06; C 1.26 1.41 17.55; C 3.79 1.08 19.29; C 2.58 3.79 18.93; C 5.23 2.86 16.81; N 3.87 2.40 16.62; C 3.75 1.48 15.52; H 3.71 7.24 14.38", "Si -2.40 6.00 18.16; C -3.05 7.70 17.76; C -3.82 5.02 18.90; C -1.00 6.04 19.39; C -1.15 3.99 16.75; N -1.83 5.26 16.68; C -2.72 5.38 15.55; H -0.47 6.17 14.47"], "atoms_of_the_face_that_they_are_bonded_to": "Co -0.01 6.44 13.03; Co 1.86 3.30 13.02; Co 3.77 6.55 12.94; Si 3.77 2.14 13.65; Si 1.97 5.47 13.83; Si 3.76 8.72 13.56; Si -0.02 2.17 13.56; Si -1.94 5.37 13.73"}, "run_times": ["search for a layer's packing with the learned potential PET-MAD and D3(BJ), 5 runs (103 to 191 atoms): 282 to 401 s each on 32 vCPUs (Intel Xeon).", "r²SCAN+rVV10 relaxation, with the learned potential PET-MAD choosing the steps, 3 runs (81 to 125 atoms): 57 to 1,293 s each on 16 vCPUs (AMD EPYC, Intel Xeon).", "r²SCAN+rVV10 single point, with a search for lower electronic states, 7 runs (81 to 169 atoms): 445 to 1,522 s each on 16 vCPUs (AMD EPYC, Intel Xeon).", "anneals by molecular dynamics, and relaxations with a learned potential, and not DFT, 4 runs (103 to 169 atoms): 171 to 187 s each on one shared H100.", "r²SCAN+rVV10 start of a relaxation, with the learned potential PET-MAD choosing the steps, 20 runs (103 to 169 atoms): 123 to 1,160 s each on 16 vCPUs (AMD EPYC, Intel Xeon).", "r²SCAN+rVV10 relaxation of a molecule in the DFT code, with the learned potential PET-MAD choosing the steps (22 atoms): 45 s on 8 vCPUs (AMD EPYC).", "r²SCAN+rVV10 single point of a molecule in the DFT code, with a search for lower electronic states (22 atoms): 36 s on 8 vCPUs (AMD EPYC).", "search for a layer's weakest molecule with the learned potential PET-MAD and D3(BJ) (147 atoms): 72 s on 16 vCPUs (AMD EPYC).", "rev-vdW-DF2 single point, with a search for lower electronic states, 6 runs (81 to 169 atoms): 260 to 948 s each on 16 vCPUs (AMD EPYC, Intel Xeon).", "optB88-vdW single point, with a search for lower electronic states, 6 runs (81 to 169 atoms): 300 to 724 s each on 16 vCPUs (AMD EPYC, Intel Xeon).", "RPBE single point, with a search for lower electronic states, 6 runs (81 to 169 atoms): 194 to 667 s each on 16 vCPUs (AMD EPYC, Intel Xeon).", "rev-vdW-DF2 single point of a molecule in the DFT code, with a search for lower electronic states (22 atoms): 46 s on 8 vCPUs (AMD EPYC).", "optB88-vdW single point of a molecule in the DFT code, with a search for lower electronic states (22 atoms): 47 s on 8 vCPUs (AMD EPYC).", "RPBE single point of a molecule in the DFT code, with a search for lower electronic states (22 atoms): 24 s on 8 vCPUs (AMD EPYC)."]}